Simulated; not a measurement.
{"formula": "In6Sn8S19", "space_group": "P1", "property": "refractive index and optical absorption", "method": {"name": "r²SCAN by independent particles, moved to HSE06's gap, without excitons, local fields, phonons or spin–orbit coupling", "program": "dft", "known_error": "In our tests on 54 crystals with direct gaps over 1.2 eV, it missed the refractive index measured below the gap by 3% on average, while Abbe numbers were about a quarter too high, and absorption near the edge was often only half the measured."}, "caution": "Some of these results are doubtful; see the notes after them.", "structure": {"cell": {"a": 3.847, "b": 14.985, "c": 15.052, "alpha": 62.83, "beta": 83.24, "gamma": 82.57}, "sites": [["In", "1a", 0, 0, 0], ["In", "1a", 0.0483, 0.7154, 0.2246], ["In", "1a", 0.2321, 0.2015, 0.3478], ["In", "1a", 0.2779, 0.7511, 0.7063], ["In", "1a", 0.422, 0.9365, 0.2467], ["In", "1a", 0.6258, 0.7792, 0.9765], ["Sn", "1a", 0.3106, 0.2611, 0.0542], ["Sn", "1a", 0.3547, 0.3155, 0.7573], ["Sn", "1a", 0.4743, 0.6398, 0.4863], ["Sn", "1a", 0.5797, 0.0835, 0.7337], ["Sn", "1a", 0.7076, 0.4021, 0.4761], ["Sn", "1a", 0.7084, 0.4535, 0.1864], ["Sn", "1a", 0.7626, 0.9666, 0.5192], ["Sn", "1a", 0.8076, 0.5136, 0.8762], ["S", "1a", 0.0383, 0.2271, 0.6719], ["S", "1a", 0.0982, 0.9101, 0.8869], ["S", "1a", 0.1364, 0.6632, 0.085], ["S", "1a", 0.1677, 0.3868, 0.3275], ["S", "1a", 0.2154, 0.9433, 0.644], ["S", "1a", 0.2672, 0.4613, 0.0087], ["S", "1a", 0.3108, 0.0074, 0.3828], ["S", "1a", 0.3468, 0.5592, 0.7475], ["S", "1a", 0.4812, 0.1183, 0.8974], ["S", "1a", 0.5229, 0.8603, 0.111], ["S", "1a", 0.5657, 0.5991, 0.3274], ["S", "1a", 0.6939, 0.1511, 0.4776], ["S", "1a", 0.7328, 0.7018, 0.8451], ["S", "1a", 0.7786, 0.2632, 0.2089], ["S", "1a", 0.8265, 0.7804, 0.5764], ["S", "1a", 0.8728, 0.3306, 0.9016], ["S", "1a", 0.9109, 0.0547, 0.1401], ["S", "1a", 0.9484, 0.8056, 0.3358], ["S", "1a", 1.0098, 0.4948, 0.5538]], "relaxed_in": "r²SCAN", "starting_structure": "a calculated one from the Materials Project"}, "values": {"refractive_index_at_long_wavelengths": 3.09, "electronic_permittivity": 9.56, "refractive_index_at_589_nm": 3.56, "refractive_index_at_589_nm_by_polarisation": {"at 17° from b": 3.44, "at 39° from c": 3.54, "at 20° from a": 3.69}, "birefringence_at_long_wavelengths": 0.053, "birefringence_at_589_nm": 0.251, "abbe_number": null, "onset_of_direct_absorption_at_1_per_μm_eV": 1.38, "onset_above_band_gap_eV": 0.42, "onset_of_direct_absorption_at_10_per_μm_eV": 2.26, "direct_absorption_at_589_nm_per_μm": 5.8, "efficiency_of_an_ideal_solar_cell_0.5_μm_thick_by_direct_absorption_percent": 22.7}, "ground_state": {"method": "r²SCAN", "program": "dft", "energy_above_hull_meV_per_atom": 22, "magnetic_order": "none"}, "notes_on_the_results": {"notes": ["Every transition is moved up by 0.34 eV, which makes the least direct gap 1.00 eV, as in HSE06. The band gap in HSE06 is 0.96 eV, and without phonons nothing is absorbed between the two.", "The transition across r²SCAN's least direct gap, at Γ, is weak: its Kane energy 2|p|²/m is 0.02 eV, as a mean over polarisations. The first transition at that point whose mean Kane energy is 1 eV or more lies 2.41 eV higher.", "Direct absorption that is under 1 per μm, but can still matter in a thick piece, begins at the least direct gap of 1.00 eV.", "Some polarisation reaches 1 per μm at 1.15 eV, but from 1.17 to 1.34 eV none does, and only at 1.45 eV do they all. The first polarisation lies at 21° from c and the last at 3° from a, 82° apart. In between, the strongest absorption falls back to 0.54 per μm, at 1.28 eV.", "Up to 8 eV, the mean ε₂, smoothed by 0.1 eV, has a peak of 13 at 4.8 eV.", "Light of 589 nm lies above the direct gap, so the index there is the real part of a complex one, which we haven't tested and which can change fast with the wavelength. The mean index rises by 0.2098 from 656 to 486 nm, for an Abbe number of 12.2, which doesn't count, since the crystal absorbs at or near those wavelengths.", "Sunlight (AM1.5G) offers 50.6 mA/cm² above the band gap of 0.96 eV, of which a film 500 nm thick on a mirror, with no reflection at its front, absorbs 37.3. With only the radiative loss of a perfect absorber with that gap, a film's efficiency would be 22.7%.", "A weaker band lies below the main absorption, and the onset at 1 per μm may be either's.", "The onsets share the error of HSE06's gap. In our tests on 27 semiconductors to which it gave under 1 eV, HSE06 missed the measured gap by 0.2 eV on average.", "The remaining notes are on the crystal's structure and ground state.", "At its size, the gap in r²SCAN is typically 20 to 40% too narrow, by our tests, and can be under half the real one."]}, "run_times": {"this_property": ["HSE06 single point with band energies (33 atoms, 12 k-points, bands at 7 k-points): 75 s on 32 vCPUs (AMD EPYC).", "r²SCAN single point with independent-particle optics (33 atoms, 60 k-points, 30-point k-mesh for the optics, 293 bands, k·p interpolation between the k-points): 2.1 min on 16 vCPUs (AMD EPYC).", "r²SCAN single point with independent-particle optics (33 atoms, 60 k-points, 1 k-point for the optics, 48 empty bands): 94 s on 16 vCPUs (AMD EPYC).", "Together these used 98 vCPU-minutes."]}}